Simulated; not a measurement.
{"formula": "Y4Rh3Bi8", "space_group": "P-4m2", "property": "electric field gradients and quadrupole couplings", "method": {"name": "r²SCAN+rVV10", "program": "dft", "known_error": "In our tests on 74 crystals, none a known magnet or with a U, 83 quadrupole couplings lay typically 10% from the measured ones, but small ones can be far off, and in four salts with nearly degenerate d orbitals Fe's Mössbauer splittings were mostly 1.6 to 3 times too large."}, "notes": ["The gradients are for atoms at rest. Vzz is the tensor's principal value of largest size. A coupling is the size of eQVzz/h, for the isotope's tabulated quadrupole moment Q (Stone, IAEA, INDC(NDS)-0833, 2021, and for Bi arXiv:2503.19488). A site's number counts its element's sites in the structure's order. The gradients are calculated with harder PAW data than usual, which can change the gradients at elements other than Bi by about a tenth.", "Spin–orbit coupling is left out, which can move the gradients at and beside Bi. In our tests it moved some heavy elements' by next to nothing, and Bi's in Bi₂Se₃ by over half.", "The gradients are those of the magnetic state, whose order, uneven filling of the orbitals or slight distortion can give a site a gradient or an asymmetry that the structure's symmetry forbids. Where it makes a site's atoms differ, the largest is given. An NQR line leaves out the hyperfine field of that order, which would split it.", "The remaining notes are on the crystal's structure and ground state.", "The magnetic orders were compared without spin–orbit coupling, which is strong on Rh, and can change which is lowest."], "caution": "The crystal's structure or ground state is in some doubt; see the notes after the results.", "values": {"sites": {"Y1": {"Vzz_1e21_V_per_m2": -2.73, "asymmetry": 0.09}, "Y2": {"Vzz_1e21_V_per_m2": 2.89, "asymmetry": 0.01}, "Rh1": {"Vzz_1e21_V_per_m2": -2.06, "asymmetry": 0.0}, "Rh2": {"Vzz_1e21_V_per_m2": -2.09, "asymmetry": 0.0}, "Rh3": {"Vzz_1e21_V_per_m2": 3.46, "asymmetry": 0.0}, "Bi1": {"Vzz_1e21_V_per_m2": -53.3, "asymmetry": 0.1, "Vzz_axis": "along c", "isotope": "209Bi", "quadrupole_coupling_size_MHz": 544, "highest_NQR_line_MHz": 90.5}, "Bi2": {"Vzz_1e21_V_per_m2": -62.6, "asymmetry": 0.04, "Vzz_axis": "along c", "isotope": "209Bi", "quadrupole_coupling_size_MHz": 639, "highest_NQR_line_MHz": 107}, "Bi3": {"Vzz_1e21_V_per_m2": 30.3, "asymmetry": 0.4, "Vzz_axis": "along c", "isotope": "209Bi", "quadrupole_coupling_size_MHz": 309, "highest_NQR_line_MHz": 50.8}, "Bi4": {"Vzz_1e21_V_per_m2": 19.3, "asymmetry": 0.05, "Vzz_axis": "along c", "isotope": "209Bi", "quadrupole_coupling_size_MHz": 197, "highest_NQR_line_MHz": 32.8}}}, "structure": {"cell": {"a": 4.546, "c": 18.744}, "sites": [["Y", "2g", 0, 0.5, 0.1147], ["Y", "2g", 0, 0.5, 0.6115], ["Rh", "1a", 0, 0, 0], ["Rh", "1b", 0.5, 0.5, 0], ["Rh", "1c", 0.5, 0.5, 0.5], ["Bi", "2e", 0, 0, 0.2521], ["Bi", "2f", 0.5, 0.5, 0.2518], ["Bi", "2g", 0, 0.5, 0.4264], ["Bi", "2g", 0, 0.5, 0.9171]], "relaxed_in": "r²SCAN+rVV10", "starting_structure": "a calculated one from the Alexandria database"}, "ground_state": {"method": "r²SCAN+rVV10", "program": "dft", "energy_above_hull_meV_per_atom": 76, "magnetic_order": "ferromagnetic", "kind_of_order_is_decided_in_this_method": false}, "notes_on_the_results": {"notes": ["By Löwdin's projections, Bi1's p orbital along the axis of Vzz holds 1.31 electrons, and the two across it 1.02 each on average; Bi2's p orbital along the axis of Vzz holds 1.32 electrons, and the two across it 1.01 each on average; Bi3's p orbital along the axis of Vzz holds 1.09 electrons, and the two across it 1.22 each on average. These counts move charge from anions to cations, so they compare only between sites with like neighbours, and to about 0.03 electron. In our tests such counts followed large changes of a gradient, but not always those of about 10%.", "At Y1, Y2, Rh1, Rh2 and Rh3, a coarser mesh of k-points may change the gradient by up to a quarter, or by 0.04 × 10²¹ V/m² where it is small.", "The remaining notes are on the crystal's structure and ground state.", "The magnetic order is undecided, since the lowest states are too close to rank with confidence. DFT often gives a metal weak moments that the real one lacks, so this one's may not be real."]}, "run_times": {"this_property": ["r²SCAN+rVV10 single point with electric field gradients, 2 runs (15 atoms, spin-polarised, 800 eV cutoff): 4.3 min (256 k-points) and 5.2 min (484 k-points) on 16 vCPUs (Intel Xeon).", "r²SCAN+rVV10 single point (15 atoms, 256 k-points, spin-polarised): 1.7 min on 16 vCPUs (Intel Xeon).", "Together these used 3.0 vCPU-hours."]}}